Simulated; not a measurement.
{"formula": "LaMg2H7", "space_group": "P4_12_12", "property": "large polarons", "method": {"name": "r²SCAN, by Fröhlich's model and Feynman's solution of it, from the band masses, the Born charges and the vibrations at Γ", "program": "dft", "known_error": "In our tests on six simple semiconductors and halides, the electrons' coupling lay within 20% of the value that follows from measurements in five (listed by Devreese, arXiv:cond-mat/0004497) and was half of it in CuCl (whose measured phonon we took from memory), and holes, edges of d or f bands and compounds of Pb, Bi or Po weren't tested."}, "notes": ["Masses are in electron masses, at the polar phonons' energy from each band edge, and α is the Fröhlich coupling. The model leaves out short-range forces, which can trap a carrier whatever its α.", "Here k is in the reciprocal vectors of the cell that is given.", "The remaining notes are on the crystal's structure and ground state.", "The gap in r²SCAN is typically 20 to 30% too narrow, by our tests."], "values": {"electron_frohlich_coupling": null, "electron_polaron_binding_meV": null, "electron_polaron_mass_m_e": null, "hole_frohlich_coupling": 1.65, "hole_polaron_binding_meV": 215, "hole_polaron_mass_m_e": null, "mean_longitudinal_polar_phonon_meV": 127}, "structure": {"cell": {"a": 6.334, "c": 9.542}, "sites": [["La", "4a", 0.2285, 0.2285, 0], ["Mg", "8b", 0.023, 0.7375, 0.8993], ["H", "4a", 0.7404, 0.7404, 0], ["H", "8b", 0.0337, 0.9684, 0.3793], ["H", "8b", 0.0635, 0.434, 0.8229], ["H", "8b", 0.1655, 0.699, 0.5059]], "relaxed_in": "r²SCAN", "starting_structure": "a calculated one from the Materials Project"}, "ground_state": {"method": "r²SCAN", "program": "dft", "energy_above_hull_meV_per_atom": 0, "magnetic_order": "none"}, "notes_on_the_results": {"notes": ["ε∞ is 5.47 and ε₀ is 16.9, and 1/ε∞ − 1/ε₀, as a mean over directions, is 0.123. The longitudinal polar modes that screen most lie between 90 and 159 meV.", "Electrons, at a point near k = (0.39, 0.39, 0.23): the conductivity mass is 1.8, and α uses ⟨√m⟩² = 1.8. Summed over the polar modes, α is 1.72, and with a mean phonon of 127 meV the length √(ħ/2mω) is 4.1 Å. That is only a few atomic spacings, so the model's values are rough. The polaron is bound by 223 meV, and its mass is 2.5. By direction and band, the masses run from about 1.0 to 6.3 or more, so one mass stands for them only roughly. The band is no ellipsoid, and by a rough estimate its warping could change the polaron's mass by a tenth to a fifth. None of these numbers for the electrons counts as a value, since in some directions their band turns back short of the energy at which its mass is fitted, so that the fitted masses jump from one direction to the next.", "Holes, at a point near k = (0, 0, 0.17): the conductivity mass is 1.7, and α uses ⟨√m⟩² = 1.6. Summed over the polar modes, α is 1.65, and with a mean phonon of 127 meV the length √(ħ/2mω) is 4.3 Å. That is only a few atomic spacings, so the model's values are rough. The polaron is bound by 215 meV, and its mass is 2.4. Another valley at R, 0.13 eV further from the gap, is left out. By another interpolation of the bands, summed over the whole zone with any other valleys, the conductivity mass is about 1.5 instead, so the polaron's mass counts as no value.", "Each band within 0.12 eV of an edge is calculated out to 0.4 Å⁻¹ from it, and interpolated smoothly between the calculated directions. The conductivity mass is from the carriers' mean squared speed in those bands, by Boltzmann's weights. Their kT is set to two fifths of the phonons' energy, so that a parabolic band's current would be carried at that energy.", "For the coupling and the range of masses, a band is taken as a parabola in each direction, which understates α and the polaron's mass where it flattens further out. Where it doesn't reach the phonons' energy, the parabola is fitted where it comes nearest to that, and is rough. In the coupling, a split-off band counts by its Boltzmann factor at 300 K, or is left out if it's over 0.04 eV away and flat in some direction. A polaron's mass is the conductivity mass times the factor that Feynman's whole solution gives for the ellipsoid that best fits its band."]}, "run_times": {"this_property": ["r²SCAN DFPT Γ-point phonons, permittivity and Born charges with their ground state (40 atoms, 36 k-points, further k-points of its own for the field's response): 85 s on 16 vCPUs (AMD EPYC).", "r²SCAN single point with band energies, 2 runs (40 atoms, 36 k-points): 20 s (bands at 50 k-points) and 34 s (bands at 190 k-points) on 16 vCPUs (AMD EPYC).", "r²SCAN single point with band energies, 5 runs (40 atoms, 36 k-points): from 15 s (bands at 1 k-point) to 24 s (bands at 4 k-points) on 4 vCPUs (AMD EPYC), summing to 95 s.", "r²SCAN single point with band energies (40 atoms, 36 k-points, bands at 169 k-points): 53 s on 16 vCPUs (Intel Xeon).", "Together these used 58 vCPU-minutes."]}}